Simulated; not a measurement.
{"material": "amorphous Ta₀.₉Pr₀.₁O₂.₄ on GaN", "family": "amorphous insulators on GaN and silicon carbide", "design": {"channel": "GaN", "host": "Ta", "guest": "Pr", "share": 0.1, "nitrogen": 0}, "what": "one cell of amorphous Ta₀.₉Pr₀.₁O₂.₄", "formula": "Pr3Ta27O72", "method": "Quenched from the melt with the learned potential PET-MAD, which also gave the vibrations, and relaxed with its cell in r²SCAN (our DFT code). The gap with vibrations is from one snapshot, so its difference from the gap at rest is noisy. A gap is at Γ. It passes over one filled level for every 20 anions, and up to as many empty ones that are spread over fewer than ten atoms. The optical permittivity is from r²SCAN in VASP.", "check_against_measurements": {"summary": "Barriers for holes were compared with 18 photoemission values from three groups, mostly of simple oxides on GaN. A change of insulator within one group's values was 0.63 eV off, against 1.03 eV for predicting no change, but among the metal oxides alone it was hardly better than predicting no change. Barriers for electrons failed the same check (1.6 eV off, no better than no change), and oxynitrides, the interface's own dipole and the other properties are unchecked.", "properties": {"barrier for holes": {"bar": "missed, with an error in a change of 0.63 eV, where 0.5 was allowed and predicting no change gives 1.03", "least_change_taken_as_resolved": "0.65 eV"}}, "failed": {"barrier for electrons": "an error in a change of 1.63 eV, against a bar of 0.50 and 1.60 for predicting no change"}}, "known_limit": "Against 12 measured cases on GaN and SiC, ten of this method's conduction edges were within about 0.8 eV, as often high as low. MgO's was about 3 eV too low, and that of an oxide of Al and Ti 1.5 eV too high. So a change in the barrier for electrons between insulators was no better than predicting none. Where our DFT code holds a lanthanide's 4f shell in the core, it uses pslibrary's PAW files with an added f projector. That projector was set by agreement with VASP, so a repeat in VASP isn't wholly independent.", "caveats": ["The learned potential treated Pr as La. DFT has Pr with its 4f shell in the core, so the edges leave out any 4f levels.", "By our own rule, a cell is partly crystallised if its cations' strongest Bragg peak is over half a perfect crystal's. Glassy ones have 0.15 to 0.4 of it, and some lie between.", "The hybrid's gaps of these glasses can miss those of real films by about 2 eV either way. Silica's is 9.9 eV against a measured 8.9 (Afanas'ev and Stesmans, 2000), and MgO's barriers on GaN are 2.3 eV for holes and 0.1 for electrons, against a measured 1.2 and 2.8 (Supardan and colleagues, 2019)."], "quench_ps": 13.8, "partly_crystallised": false, "density_g_cm3": 7.082, "optical_permittivity_zz": 4.124, "gap_ev": {"r2scan": 3.946, "hse06": 5.017, "dielectric_dependent_pbe0": 5.714, "dielectric_dependent_pbe0_with_vibrations": 5.351}, "cations": {"Pr": {"anions_around": 7.0, "median_bond_angstrom": 2.49}, "Ta": {"anions_around": 5.63, "median_bond_angstrom": 1.951}}, "largest_force_left_ev_angstrom": 0.046, "structure_from_learned_potential": {"lattice_angstrom": [[11.547, 0.0, 0.0], [0.0, 11.547, 0.0], [0.0, 0.0, 11.547]], "sites_fractional": [["O", 0.3508, 0.4535, 0.8474], ["Ta", 0.13, 0.4152, 0.2885], ["Ta", 0.9439, 0.9834, 0.0191], ["Ta", 0.4357, 0.4059, 0.717], ["O", 0.1677, 0.1431, 0.422], ["O", 0.4034, 0.5579, 0.64], ["O", 0.3285, 0.8454, 0.632], ["Ta", 0.4206, 0.9609, 0.5845], ["Ta", 0.996, 0.2859, 0.7031], ["O", 0.9648, 0.6657, 0.4304], ["O", 0.3012, 0.3737, 0.6109], ["O", 0.0937, 0.2698, 0.2338], ["Ta", 0.7836, 0.0572, 0.7469], ["Ta", 0.0435, 0.6631, 0.9897], ["O", 0.4052, 0.5674, 0.4153], ["O", 0.9928, 0.8206, 0.6029], ["O", 0.1222, 0.2467, 0.6187], ["O", 0.3314, 0.107, 0.6059], ["Ta", 0.8771, 0.3371, 0.4356], ["O", 0.5671, 0.3391, 0.3046], ["Ta", 0.3638, 0.0746, 0.2873], ["Pr", 0.5795, 0.5588, 0.3238], ["O", 0.5563, 0.7328, 0.7555], ["O", 0.5567, 0.8701, 0.5307], ["O", 0.5122, 0.344, 0.5631], ["O", 0.105, 0.0028, 0.9745], ["O", 0.3132, 0.6159, 0.991], ["O", 0.209, 0.3147, 0.9862], ["O", 0.6325, 0.6001, 0.5129], ["Ta", 0.2864, 0.5179, 0.5036], ["O", 0.5688, 0.0923, 0.4965], ["O", 0.7864, 0.6264, 0.7026], ["Ta", 0.306, 0.4466, 0.0217], ["O", 0.1791, 0.5781, 0.3636], ["O", 0.7233, 0.7549, 0.959], ["O", 0.1849, 0.6069, 0.6007], ["O", 0.8743, 0.0488, 0.8913], ["Ta", 0.3819, 0.7318, 0.082], ["O", 0.9803, 0.0735, 0.1518], ["O", 0.7716, 0.0217, 0.5846], ["O", 0.3928, 0.2017, 0.4028], ["O", 0.2434, 0.3742, 0.4121], ["Ta", 0.2596, 0.9638, 0.9929], ["O", 0.9298, 0.3664, 0.0495], ["O", 0.4528, 0.4097, 0.0743], ["O", 0.3714, 0.9756, 0.4192], ["Ta", 0.7989, 0.7558, 0.1166], ["O", 0.8975, 0.161, 0.6858], ["O", 0.9885, 0.9886, 0.3842], ["Pr", 0.294, 0.6906, 0.7587], ["O", 0.7008, 0.3875, 0.1128], ["O", 0.4547, 0.6629, 0.1996], ["Ta", 0.0673, 0.677, 0.2875], ["O", 0.5487, 0.2264, 0.9739], ["O", 0.662, 0.1471, 0.7865], ["O", 0.6591, 0.8121, 0.1837], ["O", 0.0052, 0.5152, 0.2202], ["O", 0.9537, 0.8178, 0.0049], ["O", 0.6587, 0.147, 0.1502], ["Ta", 0.6176, 0.8382, 0.8764], ["O", 0.2736, 0.8494, 0.8904], ["O", 0.3019, 0.8712, 0.1224], ["O", 0.0151, 0.4306, 0.797], ["O", 0.0817, 0.6864, 0.8345], ["O", 0.9031, 0.3823, 0.6001], ["Ta", 0.6377, 0.9838, 0.1591], ["Ta", 0.9613, 0.8354, 0.4513], ["Ta", 0.0553, 0.1091, 0.2964], ["O", 0.8008, 0.9395, 0.0983], ["O", 0.919, 0.757, 0.2281], ["O", 0.4915, 0.9916, 0.7444], ["Ta", 0.5655, 0.2518, 0.4493], ["O", 0.9322, 0.2015, 0.3746], ["O", 0.2151, 0.0608, 0.2225], ["Ta", 0.5021, 0.1231, 0.8549], ["O", 0.1169, 0.5125, 0.9841], ["Ta", 0.5587, 0.2805, 0.1298], ["O", 0.5879, 0.4697, 0.7448], ["O", 0.1291, 0.703, 0.1256], ["Ta", 0.6814, 0.9536, 0.4707], ["O", 0.0224, 0.4127, 0.4196], ["O", 0.1115, 0.8116, 0.3589], ["Ta", 0.835, 0.4696, 0.1509], ["O", 0.7312, 0.9032, 0.7761], ["O", 0.8135, 0.426, 0.3111], ["O", 0.3636, 0.0759, 0.9423], ["O", 0.428, 0.1968, 0.1854], ["O", 0.895, 0.6029, 0.0323], ["O", 0.7246, 0.2768, 0.4761], ["Ta", 0.2629, 0.2255, 0.5207], ["O", 0.5951, 0.9793, 0.9704], ["O", 0.2445, 0.4582, 0.1726], ["O", 0.7416, 0.6066, 0.1801], ["Ta", 0.6339, 0.61, 0.6708], ["Ta", 0.0536, 0.3589, 0.9461], ["Pr", 0.9819, 0.6143, 0.6459], ["O", 0.4801, 0.9836, 0.2061], ["O", 0.4409, 0.2436, 0.7675], ["O", 0.7946, 0.836, 0.4472], ["O", 0.6912, 0.0027, 0.3156], ["O", 0.031, 0.2239, 0.8573], ["O", 0.4893, 0.776, 0.9756]]}, "structure_after_r2scan": {"lattice_angstrom": [[11.568, 0.181, 0.066], [0.181, 11.729, 0.237], [0.066, 0.237, 11.172]], "sites_fractional": [["O", 0.3452, 0.4443, 0.8446], ["Ta", 0.1267, 0.4162, 0.2841], ["Ta", 0.9406, 0.9809, 0.0213], ["Ta", 0.4417, 0.4023, 0.7181], ["O", 0.2018, 0.1418, 0.3938], ["O", 0.4003, 0.5503, 0.6379], ["O", 0.3331, 0.8444, 0.6344], ["Ta", 0.4259, 0.9582, 0.5863], ["Ta", 0.9967, 0.2874, 0.7025], ["O", 0.9659, 0.6744, 0.4414], ["O", 0.3088, 0.3637, 0.6074], ["O", 0.0973, 0.2757, 0.222], ["Ta", 0.7819, 0.0603, 0.7405], ["Ta", 0.0394, 0.6658, 0.9881], ["O", 0.3999, 0.5547, 0.4064], ["O", 0.0057, 0.8205, 0.614], ["O", 0.1158, 0.2387, 0.6036], ["O", 0.3273, 0.0981, 0.6162], ["Ta", 0.875, 0.3361, 0.4375], ["O", 0.5734, 0.333, 0.3064], ["Ta", 0.356, 0.0916, 0.2873], ["Pr", 0.5787, 0.546, 0.3176], ["O", 0.5541, 0.7284, 0.7547], ["O", 0.567, 0.8683, 0.5436], ["O", 0.528, 0.3474, 0.5658], ["O", 0.1021, 0.9918, 0.9825], ["O", 0.3171, 0.6138, 0.9753], ["O", 0.2138, 0.319, 0.9934], ["O", 0.6303, 0.5962, 0.5088], ["Ta", 0.2821, 0.5107, 0.5004], ["O", 0.572, 0.0883, 0.5241], ["O", 0.7824, 0.6203, 0.7038], ["Ta", 0.3098, 0.4493, 0.0204], ["O", 0.1699, 0.573, 0.3648], ["O", 0.7181, 0.7694, 0.9504], ["O", 0.1829, 0.599, 0.604], ["O", 0.8715, 0.0483, 0.8891], ["Ta", 0.3743, 0.7304, 0.0741], ["O", 0.9768, 0.0739, 0.155], ["O", 0.7936, 0.0322, 0.5733], ["O", 0.4051, 0.2053, 0.4164], ["O", 0.2386, 0.3702, 0.4099], ["Ta", 0.2567, 0.9633, 0.0229], ["O", 0.9294, 0.3738, 0.0482], ["O", 0.4579, 0.4113, 0.072], ["O", 0.3841, 0.9824, 0.4198], ["Ta", 0.7881, 0.7604, 0.1068], ["O", 0.8896, 0.1774, 0.6917], ["O", 0.014, 0.9975, 0.3972], ["Pr", 0.2868, 0.6889, 0.7588], ["O", 0.7003, 0.392, 0.1093], ["O", 0.4557, 0.6489, 0.185], ["Ta", 0.0572, 0.6772, 0.2876], ["O", 0.5425, 0.224, 0.9738], ["O", 0.6513, 0.1407, 0.7758], ["O", 0.6486, 0.8178, 0.1813], ["O", 0.9989, 0.5189, 0.2158], ["O", 0.9468, 0.8186, 0.9988], ["O", 0.6575, 0.1472, 0.1516], ["Ta", 0.6013, 0.8484, 0.8587], ["O", 0.2727, 0.8396, 0.9259], ["O", 0.3048, 0.858, 0.1502], ["O", 0.0248, 0.4318, 0.7882], ["O", 0.0815, 0.6893, 0.8281], ["O", 0.8962, 0.3881, 0.6017], ["Ta", 0.6261, 0.9839, 0.1531], ["Ta", 0.9738, 0.845, 0.4588], ["Ta", 0.0602, 0.1164, 0.2893], ["O", 0.7997, 0.9397, 0.1077], ["O", 0.9127, 0.7464, 0.2205], ["O", 0.4949, 0.9726, 0.7623], ["Ta", 0.5721, 0.2443, 0.4587], ["O", 0.9413, 0.2058, 0.3714], ["O", 0.2188, 0.0607, 0.1932], ["Ta", 0.4974, 0.1195, 0.8635], ["O", 0.114, 0.515, 0.9815], ["Ta", 0.5663, 0.2837, 0.1312], ["O", 0.5877, 0.4669, 0.7542], ["O", 0.1303, 0.7002, 0.1213], ["Ta", 0.6878, 0.9557, 0.479], ["O", 0.0188, 0.4081, 0.418], ["O", 0.1086, 0.8103, 0.3471], ["Ta", 0.8323, 0.4766, 0.1451], ["O", 0.7266, 0.9091, 0.7623], ["O", 0.8061, 0.4314, 0.3138], ["O", 0.3595, 0.0665, 0.949], ["O", 0.4248, 0.2102, 0.1916], ["O", 0.889, 0.6062, 0.0218], ["O", 0.7327, 0.259, 0.4774], ["Ta", 0.267, 0.222, 0.525], ["O", 0.5952, 0.9865, 0.9732], ["O", 0.2469, 0.4662, 0.1747], ["O", 0.7331, 0.6102, 0.1733], ["Ta", 0.6319, 0.6052, 0.6713], ["Ta", 0.0604, 0.363, 0.9479], ["Pr", 0.9809, 0.6138, 0.6511], ["O", 0.4692, 0.9992, 0.1977], ["O", 0.4361, 0.2381, 0.7652], ["O", 0.809, 0.8465, 0.449], ["O", 0.6728, 0.0014, 0.321], ["O", 0.0359, 0.2286, 0.8621], ["O", 0.4891, 0.7885, 0.9763]]}, "run_times": ["r²SCAN and HSE06 on the channel's crystal in our DFT code (4 atoms): 11 s on 16 vCPUs (Intel Xeon).", "melt, quench and vibrations of the glass with PET-MAD, 6 runs (102 atoms): 1,433 to 1,548 s each on 4 vCPUs (AMD EPYC).", "r²SCAN relaxation of the glass in our DFT code, 6 runs (102 atoms): 159 to 474 s each on 16 vCPUs (AMD EPYC, Intel Xeon).", "levels of the glass in our DFT code, once with HSE06 and twice with dielectric-dependent PBE0, 6 runs (102 atoms): 271 to 498 s each on 16 vCPUs (AMD EPYC).", "melt and quench of the insulator on the channel with PET-MAD, 10 runs (279 atoms): 609 to 1,985 s each on 16 vCPUs (AMD EPYC, Intel Xeon).", "r²SCAN relaxation of the stack in our DFT code, 10 runs (369 atoms): 540 to 1,091 s each on 16 vCPUs (AMD EPYC, Intel Xeon)."]}